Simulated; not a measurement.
{"material": "amorphous Al₀.₆Be₀.₄O₁.₃ on 4H-SiC", "family": "amorphous insulators on GaN and silicon carbide", "design": {"channel": "4H-SiC", "host": "Al", "guest": "Be", "share": 0.4, "nitrogen": 0}, "what": "one cell of amorphous Al₀.₆Be₀.₄O₁.₃", "formula": "Al34Be23O74", "method": "Quenched from the melt with the learned potential PET-MAD, which also gave the vibrations, and relaxed with its cell in r²SCAN (our DFT code). The gap with vibrations is from one snapshot, so its difference from the gap at rest is noisy. A gap is at Γ. It passes over one filled level for every 20 anions, and up to as many empty ones that are spread over fewer than ten atoms. The optical permittivity is from r²SCAN in VASP.", "check_against_measurements": {"summary": "Barriers for holes were compared with 18 photoemission values from three groups, mostly of simple oxides on GaN. A change of insulator within one group's values was 0.63 eV off, against 1.03 eV for predicting no change, but among the metal oxides alone it was hardly better than predicting no change. Barriers for electrons failed the same check (1.6 eV off, no better than no change), and oxynitrides, the interface's own dipole and the other properties are unchecked.", "properties": {"barrier for holes": {"bar": "missed, with an error in a change of 0.63 eV, where 0.5 was allowed and predicting no change gives 1.03", "least_change_taken_as_resolved": "0.65 eV"}}, "failed": {"barrier for electrons": "an error in a change of 1.63 eV, against a bar of 0.50 and 1.60 for predicting no change"}}, "known_limit": "Against 12 measured cases on GaN and SiC, ten of this method's conduction edges were within about 0.8 eV, as often high as low. MgO's was about 3 eV too low, and that of an oxide of Al and Ti 1.5 eV too high. So a change in the barrier for electrons between insulators was no better than predicting none.", "caveats": ["By our own rule, a cell is partly crystallised if its cations' strongest Bragg peak is over half a perfect crystal's. Glassy ones have 0.15 to 0.4 of it, and some lie between.", "The hybrid's gaps of these glasses can miss those of real films by about 2 eV either way. Silica's is 9.9 eV against a measured 8.9 (Afanas'ev and Stesmans, 2000), and MgO's barriers on GaN are 2.3 eV for holes and 0.1 for electrons, against a measured 1.2 and 2.8 (Supardan and colleagues, 2019)."], "quench_ps": 14.1, "partly_crystallised": false, "density_g_cm3": 2.737, "optical_permittivity_zz": 2.653, "gap_ev": {"r2scan": 4.668, "hse06": 5.775, "dielectric_dependent_pbe0": 7.796, "dielectric_dependent_pbe0_with_vibrations": 7.552}, "cations": {"Al": {"anions_around": 4.353, "median_bond_angstrom": 1.795}, "Be": {"anions_around": 3.348, "median_bond_angstrom": 1.569}}, "largest_force_left_ev_angstrom": 0.045, "structure_from_learned_potential": {"lattice_angstrom": [[11.16, 0.0, 0.0], [0.0, 11.16, 0.0], [0.0, 0.0, 11.16]], "sites_fractional": [["O", 0.5625, 0.3434, 0.3352], ["Be", 0.9543, 0.1327, 0.6819], ["O", 0.9504, 0.3506, 0.5338], ["O", 0.2598, 0.6891, 0.0832], ["Be", 0.5901, 0.3185, 0.4783], ["O", 0.6514, 0.1238, 0.048], ["Al", 0.6108, 0.0088, 0.4727], ["O", 0.3895, 0.5259, 0.2027], ["Al", 0.4379, 0.4491, 0.3384], ["O", 0.5571, 0.3287, 0.0061], ["O", 0.6723, 0.7353, 0.7881], ["Be", 0.079, 0.2781, 0.3018], ["O", 0.256, 0.7158, 0.5342], ["O", 0.2874, 0.0863, 0.302], ["Al", 0.5229, 0.6127, 0.1998], ["Be", 0.5694, 0.9989, 0.7191], ["O", 0.5955, 0.922, 0.6], ["O", 0.9744, 0.0506, 0.5638], ["O", 0.3607, 0.2863, 0.7895], ["Al", 0.4782, 0.9318, 0.9534], ["O", 0.1216, 0.8882, 0.8683], ["Al", 0.3313, 0.2179, 0.2253], ["O", 0.7356, 0.7186, 0.3882], ["Be", 0.0729, 0.3838, 0.8694], ["O", 0.6986, 0.3949, 0.5147], ["O", 0.7384, 0.6507, 0.1448], ["Be", 0.4765, 0.1836, 0.5704], ["Be", 0.3269, 0.7999, 0.1165], ["Al", 0.2036, 0.6085, 0.4301], ["O", 0.7973, 0.4541, 0.7262], ["O", 0.3398, 0.8707, 0.0004], ["Al", 0.3967, 0.1289, 0.8029], ["O", 0.8817, 0.5856, 0.4859], ["Al", 0.8275, 0.519, 0.1773], ["Al", 0.681, 0.5694, 0.7539], ["Be", 0.0161, 0.1064, 0.4448], ["O", 0.4422, 0.0887, 0.948], ["O", 0.5424, 0.7674, 0.2288], ["Al", 0.8686, 0.9363, 0.5349], ["Al", 0.812, 0.3478, 0.6089], ["O", 0.2569, 0.8968, 0.6678], ["Be", 0.7251, 0.3459, 0.2731], ["Al", 0.3771, 0.8129, 0.7287], ["Al", 0.4379, 0.3956, 0.705], ["O", 0.8517, 0.8991, 0.9465], ["Be", 0.6796, 0.6186, 0.0189], ["O", 0.1097, 0.67, 0.325], ["O", 0.0692, 0.0673, 0.0201], ["O", 0.4769, 0.3313, 0.5689], ["Al", 0.9936, 0.9752, 0.9159], ["O", 0.4832, 0.165, 0.2153], ["O", 0.4884, 0.9597, 0.3811], ["O", 0.9718, 0.5556, 0.1283], ["O", 0.4672, 0.9204, 0.7957], ["Al", 0.2128, 0.7656, 0.9413], ["O", 0.2156, 0.318, 0.5988], ["Al", 0.7005, 0.7741, 0.2462], ["Be", 0.1964, 0.9655, 0.7722], ["Al", 0.2638, 0.2456, 0.4686], ["Be", 0.0728, 0.4827, 0.1915], ["Al", 0.1992, 0.2519, 0.7646], ["Al", 0.7612, 0.8699, 0.8138], ["Al", 0.8005, 0.0619, 0.283], ["O", 0.3298, 0.516, 0.6774], ["O", 0.5474, 0.5877, 0.0415], ["Be", 0.5812, 0.2058, 0.3119], ["Al", 0.9841, 0.4759, 0.4461], ["O", 0.3365, 0.8526, 0.2415], ["O", 0.7382, 0.9214, 0.2146], ["O", 0.7607, 0.9986, 0.4336], ["O", 0.8616, 0.0713, 0.1245], ["Be", 0.8586, 0.7115, 0.4478], ["Al", 0.7842, 0.1394, 0.805], ["O", 0.5779, 0.1633, 0.4645], ["O", 0.5084, 0.1234, 0.6937], ["O", 0.2417, 0.0957, 0.7836], ["Be", 0.2548, 0.3682, 0.0192], ["Al", 0.4973, 0.4661, 0.9515], ["Al", 0.3806, 0.6242, 0.5699], ["Be", 0.0346, 0.5524, 0.9992], ["O", 0.472, 0.7312, 0.6323], ["O", 0.7937, 0.4649, 0.3213], ["O", 0.5429, 0.4798, 0.7941], ["O", 0.9711, 0.4453, 0.9283], ["Be", 0.0672, 0.2848, 0.5753], ["O", 0.5681, 0.5587, 0.3436], ["O", 0.7381, 0.5473, 0.9178], ["Al", 0.225, 0.948, 0.2872], ["O", 0.9271, 0.0651, 0.8051], ["Al", 0.6371, 0.7694, 0.6311], ["O", 0.6883, 0.0143, 0.8011], ["O", 0.0851, 0.9185, 0.2196], ["Be", 0.1195, 0.1943, 0.0365], ["O", 0.3072, 0.7065, 0.8221], ["O", 0.1519, 0.4393, 0.7709], ["O", 0.8086, 0.8528, 0.655], ["Be", 0.2228, 0.8478, 0.5454], ["O", 0.814, 0.2017, 0.6658], ["Al", 0.8283, 0.4248, 0.8764], ["O", 0.0457, 0.4127, 0.3089], ["O", 0.1785, 0.4596, 0.1057], ["Al", 0.7364, 0.979, 0.0594], ["O", 0.9548, 0.0823, 0.3262], ["O", 0.7846, 0.2711, 0.9002], ["Al", 0.2456, 0.5572, 0.8357], ["Be", 0.2819, 0.5562, 0.1147], ["O", 0.12, 0.6292, 0.9177], ["O", 0.0511, 0.2311, 0.7042], ["O", 0.938, 0.824, 0.442], ["O", 0.122, 0.5136, 0.5233], ["O", 0.7209, 0.2013, 0.282], ["O", 0.6167, 0.8877, 0.0047], ["O", 0.3578, 0.1291, 0.5098], ["O", 0.6641, 0.6157, 0.5935], ["Al", 0.0597, 0.8158, 0.3467], ["Al", 0.0128, 0.0646, 0.1731], ["O", 0.3361, 0.4756, 0.9467], ["Al", 0.7097, 0.5496, 0.4426], ["Al", 0.4906, 0.1903, 0.0567], ["O", 0.3328, 0.2633, 0.0776], ["Al", 0.707, 0.2684, 0.0377], ["O", 0.1716, 0.9018, 0.4289], ["O", 0.1523, 0.2867, 0.9331], ["O", 0.1083, 0.2134, 0.4331], ["Be", 0.3918, 0.0593, 0.3976], ["O", 0.1045, 0.2081, 0.1819], ["O", 0.3191, 0.3247, 0.3419], ["Be", 0.1939, 0.4545, 0.6318], ["O", 0.7632, 0.3814, 0.1273], ["Be", 0.4642, 0.8621, 0.2877], ["O", 0.352, 0.5428, 0.4383]]}, "structure_after_r2scan": {"lattice_angstrom": [[11.435, 0.14, -0.154], [0.14, 10.962, 0.083], [-0.154, 0.083, 11.176]], "sites_fractional": [["O", 0.5356, 0.3397, 0.3482], ["Be", 0.953, 0.1403, 0.6877], ["O", 0.9528, 0.3486, 0.5364], ["O", 0.2441, 0.6984, 0.089], ["Be", 0.5869, 0.3217, 0.4811], ["O", 0.6502, 0.1195, 0.049], ["Al", 0.6191, 0.0041, 0.4737], ["O", 0.3868, 0.5351, 0.2018], ["Al", 0.4296, 0.4563, 0.3412], ["O", 0.5595, 0.3293, 0.0122], ["O", 0.6786, 0.736, 0.7762], ["Be", 0.0832, 0.2819, 0.2936], ["O", 0.2416, 0.7141, 0.5432], ["O", 0.2969, 0.0885, 0.302], ["Al", 0.5194, 0.6139, 0.1971], ["Be", 0.573, 0.9938, 0.7224], ["O", 0.6042, 0.916, 0.6031], ["O", 0.9824, 0.0651, 0.5659], ["O", 0.3656, 0.2828, 0.7922], ["Al", 0.4844, 0.9239, 0.9582], ["O", 0.1211, 0.8895, 0.8717], ["Al", 0.3482, 0.2234, 0.2332], ["O", 0.7383, 0.7158, 0.3807], ["Be", 0.0609, 0.3641, 0.8439], ["O", 0.7013, 0.3932, 0.5021], ["O", 0.7412, 0.6537, 0.1364], ["Be", 0.4818, 0.1835, 0.5725], ["Be", 0.3214, 0.8042, 0.1184], ["Al", 0.1974, 0.6112, 0.431], ["O", 0.7904, 0.4516, 0.7232], ["O", 0.3497, 0.8629, 0.9996], ["Al", 0.4005, 0.1207, 0.8047], ["O", 0.8816, 0.5817, 0.4848], ["Al", 0.8324, 0.5204, 0.1656], ["Al", 0.6783, 0.5664, 0.7519], ["Be", 0.0164, 0.116, 0.4414], ["O", 0.4463, 0.0844, 0.9524], ["O", 0.5422, 0.7705, 0.224], ["Al", 0.8812, 0.9434, 0.539], ["Al", 0.8121, 0.351, 0.6025], ["O", 0.2517, 0.8991, 0.6739], ["Be", 0.7603, 0.3398, 0.2585], ["Al", 0.3703, 0.8134, 0.7392], ["Al", 0.4416, 0.3932, 0.711], ["O", 0.8538, 0.8963, 0.9457], ["Be", 0.6761, 0.6221, 0.0144], ["O", 0.1044, 0.676, 0.3253], ["O", 0.0596, 0.0689, 0.0186], ["O", 0.4873, 0.3323, 0.5794], ["Al", 0.9904, 0.9727, 0.9169], ["O", 0.493, 0.1601, 0.2197], ["O", 0.4946, 0.9547, 0.3858], ["O", 0.9709, 0.5518, 0.111], ["O", 0.4692, 0.9163, 0.7983], ["Al", 0.2064, 0.7609, 0.9414], ["O", 0.2063, 0.3028, 0.6029], ["Al", 0.6977, 0.7739, 0.2386], ["Be", 0.1932, 0.968, 0.7776], ["Al", 0.2564, 0.2408, 0.4657], ["Be", 0.0716, 0.4835, 0.1837], ["Al", 0.2085, 0.2541, 0.776], ["Al", 0.7739, 0.8671, 0.8038], ["Al", 0.8001, 0.0614, 0.2835], ["O", 0.3282, 0.5083, 0.6751], ["O", 0.5481, 0.5881, 0.0415], ["Be", 0.584, 0.2128, 0.3157], ["Al", 0.9869, 0.4746, 0.4438], ["O", 0.3357, 0.8548, 0.2449], ["O", 0.7399, 0.9222, 0.2153], ["O", 0.7657, 0.9994, 0.4371], ["O", 0.8571, 0.0731, 0.1238], ["Be", 0.8592, 0.7123, 0.4452], ["Al", 0.7829, 0.1374, 0.8002], ["O", 0.5833, 0.1601, 0.4714], ["O", 0.5082, 0.1186, 0.697], ["O", 0.2462, 0.0947, 0.7894], ["Be", 0.2562, 0.3676, 0.0239], ["Al", 0.4935, 0.4669, 0.9543], ["Al", 0.3693, 0.6241, 0.5738], ["Be", 0.028, 0.547, 0.9817], ["O", 0.4572, 0.7318, 0.6375], ["O", 0.795, 0.4668, 0.3094], ["O", 0.5405, 0.4826, 0.7984], ["O", 0.97, 0.4392, 0.909], ["Be", 0.0633, 0.2949, 0.6014], ["O", 0.5665, 0.5586, 0.3398], ["O", 0.7358, 0.5457, 0.9166], ["Al", 0.2254, 0.9536, 0.2904], ["O", 0.9263, 0.0684, 0.8064], ["Al", 0.6111, 0.7594, 0.6306], ["O", 0.6916, 0.0112, 0.8003], ["O", 0.0871, 0.9272, 0.2213], ["Be", 0.1117, 0.196, 0.0341], ["O", 0.3016, 0.7025, 0.8254], ["O", 0.1558, 0.4362, 0.7672], ["O", 0.8446, 0.8659, 0.6668], ["Be", 0.2152, 0.8505, 0.5515], ["O", 0.8167, 0.2039, 0.6639], ["Al", 0.8248, 0.4204, 0.8748], ["O", 0.0405, 0.4175, 0.3036], ["O", 0.1829, 0.4597, 0.112], ["Al", 0.7383, 0.9752, 0.0571], ["O", 0.9502, 0.0836, 0.3264], ["O", 0.7765, 0.2673, 0.8965], ["Al", 0.2415, 0.5518, 0.8374], ["Be", 0.2726, 0.5637, 0.1245], ["O", 0.1186, 0.6244, 0.9135], ["O", 0.0454, 0.2492, 0.7322], ["O", 0.9392, 0.8264, 0.4416], ["O", 0.1251, 0.506, 0.5191], ["O", 0.7211, 0.2081, 0.2837], ["O", 0.6227, 0.8783, 0.0077], ["O", 0.3648, 0.133, 0.5089], ["O", 0.652, 0.6118, 0.5872], ["Al", 0.0576, 0.8256, 0.3479], ["Al", 0.0063, 0.0712, 0.1717], ["O", 0.3365, 0.4726, 0.9463], ["Al", 0.7074, 0.5495, 0.432], ["Al", 0.4945, 0.1875, 0.0605], ["O", 0.3412, 0.2651, 0.084], ["Al", 0.7072, 0.2631, 0.0355], ["O", 0.1706, 0.9078, 0.4311], ["O", 0.1573, 0.2874, 0.936], ["O", 0.1126, 0.2092, 0.4159], ["Be", 0.3999, 0.0584, 0.4007], ["O", 0.0913, 0.2133, 0.1741], ["O", 0.3086, 0.3307, 0.3436], ["Be", 0.1987, 0.4482, 0.6307], ["O", 0.7825, 0.3722, 0.1179], ["Be", 0.4641, 0.8625, 0.288], ["O", 0.3478, 0.5538, 0.4364]]}, "run_times": ["r²SCAN and HSE06 on the channel's crystal in our DFT code (8 atoms): 8 s on 16 vCPUs (Intel Xeon).", "melt, quench and vibrations of the glass with PET-MAD, 6 runs (131 atoms): 3,506 to 3,653 s each on 4 vCPUs (AMD EPYC).", "r²SCAN relaxation of the glass in our DFT code, 6 runs (131 atoms): 141 to 347 s each on 16 vCPUs (AMD EPYC, Intel Xeon).", "levels of the glass in our DFT code, once with HSE06 and twice with dielectric-dependent PBE0, 6 runs (131 atoms): 194 to 247 s each on 16 vCPUs (AMD EPYC, Intel Xeon).", "melt and quench of the insulator on the channel with PET-MAD, 10 runs (302 atoms): 880 to 2,530 s each on 16 vCPUs (AMD EPYC, Intel Xeon).", "r²SCAN relaxation of the stack in our DFT code, 10 runs (398 atoms): 113 to 286 s each on 16 vCPUs (AMD EPYC, Intel Xeon)."]}